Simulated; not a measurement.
{"formula": "Ti3AlC2", "space_group": "P6_3/mmc", "property": "sound speeds, the Debye temperature, and rough estimates of the thermal conductivity", "method": {"name": "Christoffel's equation for sound, starting from the crystal as relaxed in optB88-vdW", "program": "VASP 6.6.1", "run_in": "optB88-vdW", "by_quantity": ["Debye temperature, longitudinal speed of sound, transverse speed of sound: optB88-vdW, from the elastic constants"], "in_general": "The elastic constants, from strained cells in the ground state's own method, give the speeds and the Debye temperature. Cahill's model gives the conductivity of a glass, and Slack's formula a rough one for the crystal, with no scattering calculated and the anharmonicity guessed from Poisson's ratio. In our test on 51 measured crystals, with r²SCAN's elastic constants, Slack's was typically off by a factor of 2.6, either way. The ground state's own program gives the stresses. Our own scripts fit the elastic constants to them, and apply the published formulas."}, "structure": {"cell": {"a": 3.08, "c": 18.605}, "sites": [["Ti", "2a", 0, 0, 0], ["Ti", "4f", "1/3", "2/3", 0.1272], ["Al", "2b", 0, 0, 0.25], ["C", "4f", "1/3", "2/3", 0.5695]], "relaxed_in": "optB88-vdW", "starting_structure": "a calculated one from the Materials Project"}, "values": {"longitudinal_sound_speed_of_a_polycrystal_in_km/s": 8.78, "shear_sound_speed_of_a_polycrystal_in_km/s": 5.46, "Debye_mean_of_the_sound_speeds_in_km/s": 6.01, "highest_sound_speed_in_any_direction_in_km/s": 9.13, "lowest_sound_speed_in_any_direction_in_km/s": 5.26, "acoustic_impedance_of_a_polycrystal_in_MRayl": 37.1, "Debye_temperature_from_the_elastic_constants_in_K": 766, "least_lattice_thermal_conductivity_at_300_K_by_Cahill's_model_in_W/(m_K)": 1.45, "lattice_thermal_conductivity_at_300_K_by_Slack's_formula_in_W/(m_K)": null}, "notes_on_the_results": {"notes": ["Sound, from the elastic constants by VASP's optB88-vdW: in a polycrystal 8.78 km/s lengthwise and 5.46 in shear, from a bulk modulus of 158 GPa, a shear modulus of 126 GPa and a density of 4.23 g/cm³. Its acoustic impedance is 37.1 MRayl.", "The three waves' speeds in km/s are 9.13, 5.72 and 5.26 along a; 8.30, 5.26 and 5.26 along c. Over all directions they range from 5.26 to 9.13.", "Debye temperature: 766 K, from a mean speed of 6.01 km/s, which is over the single crystal's directions and weights the slowest waves most.", "Cahill's model gives 1.45 W/(m K) at 300 K for the conductivity that its lattice would have as a glass, which is roughly the least that it could have.", "In optB88-vdW it is a metal, whose electrons carry and scatter heat, so Slack's estimate is left out."]}, "run_times": {"this_calculation": ["The learned potential PET-OMat, finite-difference Hessian to precondition DFT's relaxation, 4 runs (12 atoms): 6 s each on 4 vCPUs (AMD EPYC), summing to 24 s.", "VASP, optB88-vdW relaxation in a fixed cell for the elastic constants, 4 runs (12 atoms, 1,444 k-points, 3 steps): 11 to 49 min each on 16 vCPUs, summing to 1.7 h.", "Together these used 27 vCPU-hours."]}}